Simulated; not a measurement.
{"series": "SiCl2CH3*, on the clean faces of conductors", "what_changes": "the face", "about": "These values are gathered from the members' own records, and the series may have further members that aren't given here. A pair of members is compared in the methods that have both. The methods disagree on it if two put it in opposite orders, each by more than any stated margin, and it's otherwise too close to tell if one is within that margin. Signs are counted likewise. A percentage is null where the mean size is within the margin. Agreement between methods doesn't show that they're right.", "quantities": [{"quantity": "the energy of CH4(g) + SiH4(g) + 2 HCl(g) → SiCl2CH3* + 3.5 H2(g), in eV", "methods_and_checks": ["Plane-wave PAW DFT. rev-vdW-DF2 made the structures and vibrations, from starts that learned potentials proposed, and r²SCAN+rVV10, optB88-vdW and RPBE are single points on those structures. optB88-vdW is close kin to rev-vdW-DF2, so their agreement shows little, and RPBE has no dispersion, so it binds large fragments too weakly. A star marks what is adsorbed. Each fragment is alone in its cell on a clean face, where a film that grows is crowded and rough. Energies are electronic, with no zero-point energy unless they say so. Against 9 binding energies of H, O and small molecules on Ru, Rh and Ir, derived from measurements, the mean absolute error was 0.33 eV (29% of the mean size) in rev-vdW-DF2, 0.49 (43%) in r²SCAN+rVV10, 0.33 (29%) in optB88-vdW and 0.29 (25%) in RPBE. In rev-vdW-DF2, all of them were too strong. RPBE's error is mostly that of NH₃ and two alkanes, which it binds too weakly or not at all. In rev-vdW-DF2, 7 differences between them of over 0.2 eV (0.61 on average) were 25% off, and 100% had the right sign. So rev-vdW-DF2 missed our pass mark (0.2 eV and 25%, with differences under 50% off and 85% right in sign). Trends between faces are barely tested. No measured case had a halogen, a precursor or a large ligand, or was on Mo or a compound."], "members": [{"member": "C49-TiSi₂(021)", "rev-vdW-DF2": -2.33, "r²SCAN+rVV10": -2.46, "optB88-vdW": -2.44, "RPBE": -1.22}, {"member": "C54-TiSi₂(111)", "rev-vdW-DF2": -2.2, "r²SCAN+rVV10": -2.17, "optB88-vdW": -2.26, "RPBE": -1.01}, {"member": "C54-TiSi₂(131)", "note": "In DFT 1 of its 2 starts didn't stay whole, and the lowest of those became SiCH3* + 2 Cl*, so this minimum may be a high and short-lived one, whose energy is no guide to how strongly the face binds it.", "rev-vdW-DF2": -3.47, "r²SCAN+rVV10": -3.46, "optB88-vdW": -3.51, "RPBE": -2.09}, {"member": "Co(0001)", "rev-vdW-DF2": -2.9, "r²SCAN+rVV10": -3.06, "optB88-vdW": -2.92, "RPBE": -1.44}, {"member": "CoSi(100)", "rev-vdW-DF2": -2.86, "r²SCAN+rVV10": -2.96, "optB88-vdW": -2.92, "RPBE": -1.63}, {"member": "CoSi₂(110)", "rev-vdW-DF2": -2.53, "r²SCAN+rVV10": -2.71, "optB88-vdW": -2.57, "RPBE": -1.33}, {"member": "CoSi₂(111)", "rev-vdW-DF2": -2.48, "r²SCAN+rVV10": -2.64, "optB88-vdW": -2.53, "RPBE": -1.3}, {"member": "CsCl-type RuSi(110)", "rev-vdW-DF2": -2.92, "r²SCAN+rVV10": -3.05, "optB88-vdW": -2.96, "RPBE": -1.64}, {"member": "Cu(111)", "rev-vdW-DF2": -2.18, "r²SCAN+rVV10": -2.49, "optB88-vdW": -2.26, "RPBE": -0.94}, {"member": "HfSi(210)", "rev-vdW-DF2": -3.2, "r²SCAN+rVV10": -3.21, "optB88-vdW": -3.28, "RPBE": -1.85}, {"member": "Ir(111)", "rev-vdW-DF2": -3.32, "r²SCAN+rVV10": -3.68, "optB88-vdW": -3.38, "RPBE": -1.94}, {"member": "IrSi(011)", "rev-vdW-DF2": -3.08, "r²SCAN+rVV10": -3.36, "optB88-vdW": -3.06, "RPBE": -1.8}, {"member": "MnP-type RhSi(011)", "note": "In DFT 4 of its 6 starts didn't stay whole, and the lowest of those became SiClCH3* + Cl*, so this minimum may be a high and short-lived one, whose energy is no guide to how strongly the face binds it.", "rev-vdW-DF2": -2.6, "r²SCAN+rVV10": -2.73, "optB88-vdW": -2.63, "RPBE": -1.36}, {"member": "Mo(110)", "note": "In DFT 1 of its 5 starts didn't stay whole, and the lowest of those became SiCH3* + 2 Cl*, so this minimum may be a high and short-lived one, whose energy is no guide to how strongly the face binds it.", "rev-vdW-DF2": -3.48, "r²SCAN+rVV10": -3.69, "optB88-vdW": -3.5, "RPBE": -2.16}, {"member": "Mo₃Si(110)", "rev-vdW-DF2": -2.68, "r²SCAN+rVV10": -2.66, "optB88-vdW": -2.75, "RPBE": -1.48}, {"member": "Mo₅Si₃(110)", "rev-vdW-DF2": -2.55, "r²SCAN+rVV10": -2.58, "optB88-vdW": -2.61, "RPBE": -1.21}, {"member": "NbSi₂(10-12)", "rev-vdW-DF2": -2.28, "r²SCAN+rVV10": -2.37, "optB88-vdW": -2.37, "RPBE": -1.11}, {"member": "Ni(111)", "rev-vdW-DF2": -2.91, "r²SCAN+rVV10": -3.22, "optB88-vdW": -2.93, "RPBE": -1.45}, {"member": "NiSi(010)", "rev-vdW-DF2": -2.57, "r²SCAN+rVV10": -2.79, "optB88-vdW": -2.66, "RPBE": -1.37}, {"member": "NiSi(111)", "rev-vdW-DF2": -2.63, "r²SCAN+rVV10": -2.77, "optB88-vdW": -2.75, "RPBE": -1.61}, {"member": "NiSi₂(111)", "rev-vdW-DF2": -2.39, "r²SCAN+rVV10": -2.53, "optB88-vdW": -2.52, "RPBE": -1.36}, {"member": "PtSi(011)", "rev-vdW-DF2": -2.63, "r²SCAN+rVV10": -2.84, "optB88-vdW": -2.74, "RPBE": -1.68}, {"member": "Ru(0001)", "rev-vdW-DF2": -3.51, "r²SCAN+rVV10": -3.83, "optB88-vdW": -3.5, "RPBE": -2.02}, {"member": "ScSi(010)", "note": "In DFT 2 of its 4 starts didn't stay whole, and the lowest of those became SiCH3* + 2 Cl*, so this minimum may be a high and short-lived one, whose energy is no guide to how strongly the face binds it.", "rev-vdW-DF2": -3.45, "r²SCAN+rVV10": -3.48, "optB88-vdW": -3.62, "RPBE": -2.34}, {"member": "TaSi₂(10-12)", "rev-vdW-DF2": -2.27, "r²SCAN+rVV10": -2.3, "optB88-vdW": -2.34, "RPBE": -1.13}, {"member": "TiSi(210)", "rev-vdW-DF2": -2.96, "r²SCAN+rVV10": -2.92, "optB88-vdW": -3.01, "RPBE": -1.55}, {"member": "Ti₅Si₃(0001)", "note": "It has no spin in r²SCAN+rVV10, which would make the slab a stronger magnet. Its energy includes rev-vdW-DF2's change with spin less the clean slab's, of -0.01 eV. It had the program's warning on its electronic state: unconfirmed state.", "rev-vdW-DF2": -4.01, "r²SCAN+rVV10": -4.15, "optB88-vdW": -3.99, "RPBE": -2.49}, {"member": "W(110)", "rev-vdW-DF2": -3.46, "r²SCAN+rVV10": -3.72, "optB88-vdW": -3.47, "RPBE": -2.14}, {"member": "ZrSi₂(021)", "rev-vdW-DF2": -2.64, "r²SCAN+rVV10": -2.77, "optB88-vdW": -2.73, "RPBE": -1.46}, {"member": "hexagonal MoSi₂(10-11)", "rev-vdW-DF2": -2.2, "r²SCAN+rVV10": -2.32, "optB88-vdW": -2.29, "RPBE": -1.21}, {"member": "tetragonal MoSi₂(110)", "rev-vdW-DF2": -2.97, "r²SCAN+rVV10": -2.89, "optB88-vdW": -2.98, "RPBE": -1.51}, {"member": "tetragonal MoSi₂(112)", "note": "In DFT 1 of its 5 starts didn't stay whole, and the lowest of those became SiClCH3* + Cl*, so this minimum may be a high and short-lived one, whose energy is no guide to how strongly the face binds it.", "rev-vdW-DF2": -2.58, "r²SCAN+rVV10": -2.7, "optB88-vdW": -2.71, "RPBE": -1.67}, {"member": "tetragonal WSi₂(112)", "note": "In DFT 1 of its 5 starts didn't stay whole, and the lowest of those became SiClCH3* + Cl*, so this minimum may be a high and short-lived one, whose energy is no guide to how strongly the face binds it.", "rev-vdW-DF2": -2.62, "r²SCAN+rVV10": -2.75, "optB88-vdW": -2.74, "RPBE": -1.7}, {"member": "δ-Ni₂Si(100)", "rev-vdW-DF2": -3.12, "r²SCAN+rVV10": -3.45, "optB88-vdW": -3.03, "RPBE": -1.77}], "agreement": {"margin": 0.05, "all methods but RPBE": {"on_each_member's_sign": {"agree": 34, "disagree": 0}, "on_each_pair's_order": {"agree": 468, "disagree": 18, "too_close_to_tell": 75}}, "all methods": {"on_each_member's_sign": {"agree": 34, "disagree": 0}, "on_each_pair's_order": {"agree": 434, "disagree": 53, "too_close_to_tell": 74}}, "r²SCAN+rVV10 against rev-vdW-DF2": {"on_each_member's_sign": {"agree": 34, "disagree": 0}, "on_each_pair's_order": {"agree": 476, "disagree": 14, "too_close_to_tell": 71}, "mean_difference": -0.139, "mean_absolute_difference_as_percent_of_the_mean_size": 5.3, "mean_absolute_difference_in_changes_between_members_as_percent_of_their_mean_size": 25.4}, "optB88-vdW against rev-vdW-DF2": {"on_each_member's_sign": {"agree": 34, "disagree": 0}, "on_each_pair's_order": {"agree": 498, "disagree": 1, "too_close_to_tell": 62}, "mean_difference": -0.0582, "mean_absolute_difference_as_percent_of_the_mean_size": 2.4, "mean_absolute_difference_in_changes_between_members_as_percent_of_their_mean_size": 11.3}, "RPBE against rev-vdW-DF2": {"on_each_member's_sign": {"agree": 34, "disagree": 0}, "on_each_pair's_order": {"agree": 460, "disagree": 29, "too_close_to_tell": 72}, "mean_difference": 1.24, "mean_absolute_difference_as_percent_of_the_mean_size": 43.8, "mean_absolute_difference_in_changes_between_members_as_percent_of_their_mean_size": 36.8}}}]}